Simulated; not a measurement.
{"formula": "Rb3NaNp2Se6", "space_group": "C2/m", "property": "Mössbauer parameters", "of": {"nucleus": "237Np"}, "method": {"name": "r²SCAN+rVV10", "program": "dft", "known_error": "In our tests its isomer shifts missed 6 measured ones by 6 mm/s on average, of a range of 92."}, "notes": ["The parameters are for atoms at rest. They are calculated with harder PAW data than usual. Velocities are for the γ ray of 59.54 keV. The coupling is eQVzz, for the ground level's tabulated quadrupole moment Q of +3886 mb (Stone, IAEA, INDC(NDS)-0833, 2021).", "The isomer shift is against NpAl₂, from the density at the nucleus by a straight line that is fitted to the measured shifts of 6 sites. So few sites, of which only one is in a metal, make the known error itself unsure. The one of Np(VI) was missed by 16 mm/s when it was left out of the fit. We haven't compared this nucleus's calculated couplings with measured ones.", "Spin–orbit coupling is left out, which can move the gradients at and beside Np. In our tests it moved some heavy elements' by next to nothing, and Bi's in Bi₂Se₃ by over half.", "The gradients are those of the magnetic state, whose order, uneven filling of the orbitals or slight distortion can give a site a gradient or an asymmetry that the structure's symmetry forbids.", "The remaining notes are on the crystal's structure and ground state.", "A partly filled 5f shell has several states in r²SCAN, and a calculation can end in one that is up to 0.1 eV per atom above the lowest, with another gap and another ranking of the magnetic orders.", "The ground state's moments on neptunium are the spins alone, without the orbital moments that spin–orbit coupling brings. The real moments on neptunium, and their order, may be quite different, or they may vanish.", "r²SCAN puts the filled 5f levels of neptunium too high and the empty ones too low, so the real gap may be much wider than r²SCAN's.", "With spin–orbit coupling a gap in r²SCAN+rVV10 is usually too narrow, so it needn't be nearer the real one than the gap without.", "r²SCAN+rVV10 can choose the wrong magnetic order, or give one to a crystal that really has none."], "values": {"sites": {"Np": {"isomer_shift_mm_per_s": -1, "quadrupole_coupling_mm_per_s": null}}}, "structure": {"cell": {"a": 7.402, "b": 12.816, "c": 8.212, "beta": 107.31}, "sites": [["Rb", "2a", 0, 0, 0], ["Rb", "4g", 0, 0.3439, 0], ["Na", "2d", 0, 0.5, 0.5], ["Np", "4h", 0, 0.1675, 0.5], ["Se", "4i", 0.21, 0, 0.6939], ["Se", "8j", 0.2452, 0.3214, 0.6999]], "relaxed_in": "r²SCAN+rVV10", "starting_structure": "a calculated one from the Alexandria database"}, "ground_state": {"method": "r²SCAN+rVV10", "program": "dft", "energy_above_hull_meV_per_atom": 0, "magnetic_order": "antiferromagnetic"}, "notes_on_the_results": {"notes": ["At Np the calculation gives a quadrupole coupling eQVzz of −12.65 mm/s, from Vzz = −6.47 at 55° to its shortest bond (to Se) and η = 0.12, with Vzz in 10²¹ V/m².", "No quadrupole coupling is given as a value, since the f shell may be partly filled, and this calculation can't be relied on for which of its orbitals are filled.", "No hyperfine field is given, since at Np it usually comes mostly from the 5f electrons' orbital moment, which needs spin–orbit coupling."]}, "run_times": {"this_property": ["r²SCAN+rVV10 single point with electric field gradients (12 atoms, 5×5×5 k-mesh, spin-polarised, 800 eV cutoff): 6.6 min on 16 vCPUs (AMD EPYC)."]}}